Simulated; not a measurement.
{"title": "First ligand exchange, on α-cristobalite SiO₂(101) with 4.9 single silanols per nm²: SiMe₃Cl binds at O–H and loses Cl as HCl, helped by one MeNH₂ from the gas, which leaves bound to the hydrogen halide", "sort": "first ligand exchange", "process": "Steps of this sort occur in an inhibitor's adsorption for area-selective deposition. These molecules and this surface are one of many combinations that were calculated for comparison, and need not be a working process.", "equation": "O–H* + SiMe₃Cl + MeNH₂ → O–SiMe₃* + MeNH₂·HCl", "notation": "A star marks what is bound to the surface. Me is methyl. Energies from the gas include the helping molecule's own adsorption.", "surface": "α-cristobalite SiO₂(101) with 4.9 single silanols per nm²", "molecules": ["SiMe₃Cl, chlorotrimethylsilane", "MeNH₂, methylamine"], "series": [{"series": "on α-cristobalite SiO₂(101) with 4.9 single silanols per nm²: a precursor of Si binds at O–H and loses Cl as HCl, helped by one MeNH₂ from the gas, which leaves bound to the hydrogen halide", "what_changes": "the rest of the precursor", "here": "SiMe₃Cl"}, {"series": "on α-cristobalite SiO₂(101) with 4.9 single silanols per nm²: SiMe₃Cl binds at O–H and loses Cl as HCl, with or without a helper, whose own adsorption counts in energies from the gas", "what_changes": "the helping molecule", "here": "one MeNH₂ from the gas, which leaves bound to the hydrogen halide"}], "method": {"slab": "The slab was cut from the bulk crystal, with two sheets of tetrahedra. Its lowest layers are held at the bulk's places, and their cut bonds are capped with H. Its top was annealed with the learned potential PET-MAD-S 1.6, and r²SCAN+rVV10 then chose among several forms. The cell has r²SCAN+rVV10's own lattice constants. For this record DFT relaxed all but the 40 held atoms of the slab's 112 (Si₃₂H₁₆O₆₄), in a periodic cell of 12.86 by 12.86 Å at 99° (1.63 nm²) that is 27.5 Å high.", "dft": "Plane-wave PAW DFT in our DFT code, with a cutoff of 540 eV (around which the plane waves fade out), the Γ point alone, Gaussian smearing of 0.01 eV and a dipole correction. Each gas is one molecule in a box, at the same cutoff. Structures were converged on r²SCAN+rVV10's own forces, to 0.03 eV/Å unless a doubt says otherwise, by our optimiser, in which a learned potential only chooses the next point. Each energy is then a single point with a search for lower electronic states, magnetic ones included. The values in HSE06-D3(BJ), rev-vdW-DF2, RPBE and ωB97M-V are such single points on r²SCAN+rVV10's structures, and not those methods' own minima or saddles. RPBE has no dispersion term, so can put a state that dispersion binds, as it does a large adsorbed molecule, far too high.", "search": "Paths were searched with the potential PET-MAD (PET-MAD-S 1.6, learned from r²SCAN without spin), with D3(BJ) added. From 2 choices of reacting atoms it relaxed 224 poses with the bonds half made, tried to climb from 32 of them to saddles, and drove the bonds from 20 other starts, and found 47 paths, repeats included. A second learned potential made 178 further searches for saddles and relaxed 200 poses of the adsorbed gas. 8 of the lowest paths were then tried in DFT. The record gives one that runs downhill from the gas if there is one, and otherwise the lowest, preferring those without side reactions. Each saddle has a negative curvature in DFT, and was followed down on both sides. A lower path, or another reaction altogether, may exist. Any barrier between the gas and the path's start wasn't searched for in DFT.", "clusters": "A value “on a cluster” is the slab's in ωB97M-V, plus the named method's less ωB97M-V's on C4H18ClNOSi2, which is cut from each structure around the reacting atoms, with H on its 3 cut bonds. A gas is its own cluster. Those runs are our DFT code's, all-electron and scalar-relativistic, with the functionals in x2c-TZVPPall with added diffuse functions, and with no counterpoise correction. CCSD(T) is on restricted Hartree–Fock orbitals, with a frozen core and frozen natural orbitals, in x2c-TZVPPall, and MP2 adds the step to x2c-QZVPPall with diffuse functions, without extrapolating. Whatever the cluster leaves out, such as most of a molecule's binding by dispersion, stays the hybrid's. As a test of the cut, the change from r²SCAN+rVV10 to ωB97M-V in the barrier differs by 0.10 eV between cluster and slab, or 12% of that value.", "zero_point_terms": "They are harmonic, from the vibrations of 12 atoms at and around the reacting bonds, with all the others held. Each is for r²SCAN+rVV10's own states, and needn't suit a method whose value is between others. None is given for a value whose free molecule isn't wholly among those atoms. ", "warnings": "The optimiser's points go through the program's interface for dynamics, which can warn of a trajectory's energy whenever the search jumps to an unrelated structure. A real change of electronic state at a given structure shows against its single point, and is then listed as a doubt."}, "known_errors": ["This sort of step missed our check against measurements. Against 4 measured apparent activation energies, of silanes with silica's OH and of water with Al–CH₃, with zero-point terms added, r²SCAN+rVV10 was off by 0.27 eV on average (31% of their mean size), and too low in 2. On the same structures the error was 0.26 eV (30%) in HSE06-D3(BJ), 0.28 eV (33%) in rev-vdW-DF2, 0.48 eV (56%) in RPBE. Of 5 differences over 0.3 eV between those cases, r²SCAN+rVV10 had the right sign in 3, and was off by 0.45 eV (55%) on average. One reference was measured in supercritical CO₂, and one is our slope through two measured rates. No barrier of a metal precursor, or on a nitride, was checked. As a rough test of energies, one molecule's ligand exchanges in r²SCAN+rVV10 released this share of a whole cycle's measured heat, which includes the film's condensation: 72% for Al₂O₃.", "In 97 random steps of this kind, searched with one potential, a second search with twice the tries found a path more than 0.1 eV lower, or one with no barrier, in 16, where barriers averaged 0.9 eV. Three slower ones hadn't ended, and neither search can find a mechanism that wasn't among its routes.", "On our structures, mostly of non-metals, VASP's single points repeated 133 of r²SCAN+rVV10's barriers to 0.008 eV on average (1% of their mean size), and 159 reaction energies to 0.012 eV (1%). A finer k-mesh moved such values by under 0.01 eV on average (under 1%), and by 0.17 eV at most.", "Energies are electronic ones, extrapolated to no smearing, with no zero-point, thermal or entropy terms and no spin–orbit coupling. They hold for this slab and coverage, and the slab's size wasn't varied for this case."], "reacting_bonds": {"site_and_mechanism": "at an OH bonded to one Si, with that group's own hydrogen, with MeNH₂ taking the proton", "bonds_to_form": ["Si113–O105"], "bonds_to_break": ["O105–H109", "Si113–Cl126"], "pairs_that_the_search_drew_together": ["H109–N128", "H109–Cl126"]}, "outcome": "One saddle was found on the path. The path's largest rise is from the path's end to the products apart.", "values": [{"quantity": "barrier", "definition": "The energy of the saddle less that of the adsorbed complex. The path itself starts 0.16 eV above the latter, and no barrier between those two was calculated.", "eV": {"r²SCAN+rVV10": 0.77, "CCSD(T) on a cluster": 0.81, "HSE06-D3(BJ)": 0.79, "rev-vdW-DF2": 0.73, "RPBE": 1.04, "ωB97M-V": 0.76}, "agreement": "The slab's 4 methods with dispersion span 0.06 eV, or 8% of r²SCAN+rVV10's value.", "zero_point_term_to_add_eV": {"r²SCAN+rVV10": 0.02}}, {"quantity": "saddle's energy from the gas", "definition": "The energy of the saddle less that of the reactants apart. It's negative where the saddle lies below the gas's level.", "eV": {"r²SCAN+rVV10": -0.67, "CCSD(T) on a cluster": -0.54, "HSE06-D3(BJ)": -0.68, "rev-vdW-DF2": -0.62, "RPBE": 0.87, "ωB97M-V": -0.6}, "agreement": "The slab's 4 methods with dispersion agree on the sign, and span 0.08 eV, or 12% of r²SCAN+rVV10's value. RPBE, without dispersion, has the opposite sign to r²SCAN+rVV10."}, {"quantity": "reverse barrier", "definition": "The energy of the saddle less that of the path's end.", "eV": {"r²SCAN+rVV10": 1.62, "CCSD(T) on a cluster": 1.61, "HSE06-D3(BJ)": 1.64, "rev-vdW-DF2": 1.51, "RPBE": 1.5, "ωB97M-V": 1.61}, "agreement": "The slab's 4 methods with dispersion span 0.13 eV, or 8% of r²SCAN+rVV10's value.", "zero_point_term_to_add_eV": {"r²SCAN+rVV10": -0.05}}, {"quantity": "largest rise", "definition": "Each method's own largest rise from one state to a later one, between the reactants and the products, among the states that it calculated. In r²SCAN+rVV10 it's from the path's end to the products apart.", "eV": {"r²SCAN+rVV10": 1.45, "CCSD(T) on a cluster": 1.44, "HSE06-D3(BJ)": 1.46, "rev-vdW-DF2": 1.34, "RPBE": 1.04, "ωB97M-V": 1.5}, "agreement": "The slab's 4 methods with dispersion span 0.16 eV, or 11% of r²SCAN+rVV10's value."}, {"quantity": "adsorption energy", "definition": "The energy of the adsorbed complex less that of the reactants apart. It's negative where the gas binds, before it reacts. Only places near the reacting sites were searched.", "eV": {"r²SCAN+rVV10": -1.44, "CCSD(T) on a cluster": -1.35, "HSE06-D3(BJ)": -1.47, "rev-vdW-DF2": -1.35, "RPBE": -0.17, "ωB97M-V": -1.36}, "agreement": "The slab's 4 methods with dispersion agree on the sign, and span 0.12 eV, or 8% of r²SCAN+rVV10's value. RPBE, without dispersion, has the same sign as r²SCAN+rVV10."}, {"quantity": "reaction energy", "definition": "The energy of the products apart less that of the reactants apart. It's negative where the step releases energy. The surface after was relaxed from this path's end, and may not be in its lowest form.", "eV": {"r²SCAN+rVV10": -0.84, "CCSD(T) on a cluster": -0.72, "HSE06-D3(BJ)": -0.86, "rev-vdW-DF2": -0.78, "RPBE": -0.25, "ωB97M-V": -0.71}, "agreement": "The slab's 4 methods with dispersion agree on the sign, and span 0.15 eV, or 18% of r²SCAN+rVV10's value. RPBE, without dispersion, has the same sign as r²SCAN+rVV10."}, {"quantity": "reaction energy to the lowest product found", "definition": "The same equation's energy, to the lowest product of a separate search over sites and conformers, which a learned potential proposed and DFT relaxed. No path to that product was calculated. This case's series take this value. Its route or site, before it relaxed: at an OH bonded to one Si, with that group's own hydrogen, with MeNH₂ taking the proton. In it O98 is bonded to Si74 and Si113; Si113 is bonded to O98, C114, C118 and C122.", "eV": {"r²SCAN+rVV10": -0.91, "HSE06-D3(BJ)": -0.95, "rev-vdW-DF2": -0.85, "RPBE": -0.25, "ωB97M-V": -0.78}, "agreement": "The slab's 4 methods with dispersion agree on the sign, and span 0.17 eV, or 19% of r²SCAN+rVV10's value. RPBE, without dispersion, has the same sign as r²SCAN+rVV10."}, {"quantity": "reaction energy before anything leaves", "definition": "The energy of the path's end less that of the reactants apart.", "eV": {"r²SCAN+rVV10": -2.29, "CCSD(T) on a cluster": -2.15, "HSE06-D3(BJ)": -2.33, "rev-vdW-DF2": -2.13, "RPBE": -0.62, "ωB97M-V": -2.21}, "agreement": "The slab's 4 methods with dispersion agree on the sign, and span 0.20 eV, or 9% of r²SCAN+rVV10's value. RPBE, without dispersion, has the same sign as r²SCAN+rVV10."}, {"quantity": "desorption energy of what leaves", "definition": "The energy of the products apart less that of the path's end. It includes the surface's relaxation afterwards, and no barrier to it was searched for.", "eV": {"r²SCAN+rVV10": 1.45, "CCSD(T) on a cluster": 1.44, "HSE06-D3(BJ)": 1.46, "rev-vdW-DF2": 1.34, "RPBE": 0.38, "ωB97M-V": 1.5}, "agreement": "The slab's 4 methods with dispersion agree on the sign, and span 0.16 eV, or 11% of r²SCAN+rVV10's value. RPBE, without dispersion, has the same sign as r²SCAN+rVV10."}], "notes": ["No rate is given, since the barrier or the vibrations that were calculated don't support one."], "states": {"about": "All of these are r²SCAN+rVV10's, unless a key names another method. An atom's number is its place in the cell, and a bonded neighbour is any atom within about 1.3 times the sum of the covalent radii, which at a saddle can be a mere contact. Energies count from the surface before the step, with any arriving gas far away. An imaginary wavenumber is from DFT's curvature along a direction that the optimiser's model gave, so its size is a lower limit. Stiff vibrations are the harmonic ones above 1300 cm⁻¹, of the atoms around the reacting bonds alone. A slab's gap and edges are those of the whole thin slab at its k-points, surface states and underside included, so they aren't the material's own. Where a molecule has no bound empty level, its LUMO is a state of its box. The dipole is the whole cell's, and is positive where its positive end is on top.", "in_order": [{"state": "the surface before the step", "is": "a minimum", "lengths_Å": {"O105–H109": 0.96}, "stiff_vibrations_per_cm": [3799], "bonded_neighbours_Å": {"O105": "H109 0.96, Si81 1.63", "H109": "O105 0.96"}, "bader_charges_e": {"O105": -1.45, "H109": 0.62}, "gap_eV": {"r²SCAN+rVV10": 6.72, "HSE06-D3(BJ)": 7.77}, "band_edges_from_the_vacuum_eV": {"r²SCAN+rVV10": {"highest_filled": -8.31, "lowest_empty": -1.59}, "HSE06-D3(BJ)": {"highest_filled": -9.17, "lowest_empty": -1.4}}, "dipole_e_Å": -0.08}, {"state": "the first arriving gas", "is": "a molecule of SiC₃H₉Cl", "lengths_Å": {"Si113–Cl126": 2.08}, "bonded_neighbours_Å": {"Si113": "C122 1.86, C118 1.86, C114 1.86, Cl126 2.08", "Cl126": "Si113 2.08"}, "bader_charges_e": {"Si113": 2.96, "Cl126": -0.81}, "homo_lumo_gap_eV": {"r²SCAN+rVV10": 7.09, "HSE06-D3(BJ)": 7.36}}, {"state": "the second arriving gas", "is": "a molecule of CH₅N", "stiff_vibrations_per_cm": [1334, 1660, 3496, 3572], "bonded_neighbours_Å": {"N128": "H133 1.01, H132 1.01, C127 1.46"}, "bader_charges_e": {"N128": -1.03}, "homo_lumo_gap_eV": {"r²SCAN+rVV10": 5.53, "HSE06-D3(BJ)": 6.02}}, {"state": "the adsorbed complex", "is": "a minimum off the path, the lowest that was found with the gas whole, which may lie at another site", "energy_eV": -1.44, "lengths_Å": {"Si113–Cl126": 2.12, "N128–H110": 1.53, "Cl126–H102": 2.26}, "stiff_vibrations_per_cm": [1330, 1660, 3473, 3549, 3787], "bonded_neighbours_Å": {"H102": "O98 0.97", "H110": "O106 1.05", "Si113": "C114 1.85, C118 1.85, C122 1.86, Cl126 2.12", "Cl126": "Si113 2.12", "N128": "H132 1.01, H133 1.02, C127 1.47"}, "bader_charges_e": {"H102": 0.62, "H110": 0.63, "Si113": 2.94, "Cl126": -0.8, "N128": -1.07, "sum over the atoms from the gas": 0.13}, "gap_eV": {"r²SCAN+rVV10": 5.45, "HSE06-D3(BJ)": 6.37}, "dipole_e_Å": 0.37}, {"state": "the path's start", "is": "a minimum", "energy_eV": -1.28, "lengths_Å": {"Si113–O105": 3.74, "O105–H109": 1.03, "Si113–Cl126": 2.13, "H109–N128": 1.58, "H109–Cl126": 3.25}}, {"state": "the saddle", "is": "a saddle", "energy_eV": -0.67, "lengths_Å": {"Si113–O105": 2.19, "O105–H109": 1.53, "Si113–Cl126": 2.26, "H109–N128": 1.09, "H109–Cl126": 2.8}, "angles_deg": {"H109–O105–Si113": 105, "Cl126–Si113–O105": 79}, "imaginary_wavenumber_per_cm": 117, "stiff_vibrations_per_cm": [1319, 1616, 1669, 1689, 2330, 3274, 3358], "bonded_neighbours_Å": {"O105": "Si81 1.58, Si113 2.19", "H109": "N128 1.09", "Si113": "C114 1.87, C118 1.88, C122 1.90, O105 2.19, Cl126 2.26", "Cl126": "Si113 2.26", "N128": "H132 1.02, H133 1.03, H109 1.09, C127 1.48"}, "bader_charges_e": {"O105": -1.59, "H109": 0.55, "Si113": 2.92, "Cl126": -0.77, "N128": -1.14}, "gap_eV": {"r²SCAN+rVV10": 4.89, "HSE06-D3(BJ)": 5.64}, "dipole_e_Å": 0.17}, {"state": "the path's end", "is": "a minimum", "energy_eV": -2.29, "lengths_Å": {"Si113–O105": 1.69, "O105–H109": 2.26, "Si113–Cl126": 3.85, "H109–N128": 1.03, "H109–Cl126": 2.47}, "stiff_vibrations_per_cm": [1565, 1647, 1668, 3133, 3255, 3330], "bonded_neighbours_Å": {"O105": "Si81 1.61, Si113 1.69", "H109": "N128 1.03", "Si113": "O105 1.69, C114 1.86, C118 1.86, C122 1.87", "Cl126": "none", "N128": "H109 1.03, H133 1.03, H132 1.04, C127 1.48"}, "bader_charges_e": {"O105": -1.69, "H109": 0.48, "Si113": 3.04, "Cl126": -0.76, "N128": -1.11}, "gap_eV": {"r²SCAN+rVV10": 4.94, "HSE06-D3(BJ)": 5.73}, "dipole_e_Å": 0.13}, {"state": "the surface after the step", "is": "a minimum", "lengths_Å": {"Si113–O105": 1.67}, "bonded_neighbours_Å": {"O105": "Si81 1.60, Si113 1.67", "Si113": "O105 1.67, C122 1.86, C118 1.86, C114 1.86"}, "bader_charges_e": {"O105": -1.69, "Si113": 3.05}, "gap_eV": {"r²SCAN+rVV10": 5.94, "HSE06-D3(BJ)": 6.79}, "band_edges_from_the_vacuum_eV": {"r²SCAN+rVV10": {"highest_filled": -7.29, "lowest_empty": -1.35}, "HSE06-D3(BJ)": {"highest_filled": -7.96, "lowest_empty": -1.18}}, "dipole_e_Å": 0.14}, {"state": "the leaving gas", "is": "a molecule of CH₆NCl", "lengths_Å": {"H109–N128": 1.33, "H109–Cl126": 1.5}, "stiff_vibrations_per_cm": [1354, 1644, 3490, 3570], "bonded_neighbours_Å": {"H109": "N128 1.33, Cl126 1.50", "Cl126": "H109 1.50", "N128": "H133 1.01, H132 1.01, H109 1.33, C127 1.47"}, "bader_charges_e": {"H109": 0.46, "Cl126": -0.67, "N128": -1.04}, "homo_lumo_gap_eV": {"r²SCAN+rVV10": 5.64, "HSE06-D3(BJ)": 5.94}}]}, "structures": {"about": "Positions in Å of the reacting groups and the atoms that hold them, with the vacuum along +z. The slab is periodic in its plane, so two bonded atoms may be printed a cell apart. The minima and saddles are r²SCAN+rVV10's.", "the path's start": "Si81 5.07 12.30 12.84; O105 5.00 11.68 14.30; H109 4.32 10.99 14.66; Si113 4.27 14.32 16.83; C114 4.59 15.40 15.37; H115 5.48 16.03 15.55; H116 4.79 14.82 14.47; H117 3.76 16.07 15.17; C118 5.65 13.16 17.22; H119 6.55 13.74 17.46; H120 5.42 12.52 18.07; H121 5.87 12.53 16.35; C122 3.74 15.31 18.32; H123 3.48 14.67 19.16; H124 4.56 15.96 18.64; H125 2.88 15.95 18.09; Cl126 2.57 13.14 16.36; C127 4.04 9.68 16.72; N128 3.48 9.86 15.38; H129 5.12 9.59 16.64; H130 3.81 10.56 17.32; H131 3.65 8.79 17.24; H132 2.47 9.97 15.41; H133 3.68 9.04 14.81", "the saddle": "Si81 5.12 12.33 12.91; O105 4.82 11.90 14.41; H109 4.10 10.65 14.91; Si113 4.89 13.24 16.13; C114 5.16 14.78 15.11; H115 6.24 14.96 14.99; H116 4.72 14.77 14.12; H117 4.74 15.64 15.65; C118 6.35 12.12 16.52; H119 6.89 12.50 17.40; H120 6.03 11.11 16.74; H121 7.03 12.06 15.67; C122 4.60 13.95 17.88; H123 4.40 13.16 18.61; H124 5.52 14.46 18.20; H125 3.78 14.66 17.92; Cl126 2.67 12.80 16.01; C127 3.62 9.43 16.63; N128 3.55 9.75 15.19; H129 4.65 9.23 16.90; H130 3.25 10.28 17.19; H131 3.01 8.56 16.84; H132 2.59 9.90 14.87; H133 3.98 8.99 14.64", "the path's end": "Si81 5.16 12.31 12.83; O105 5.17 11.69 14.32; H109 3.54 10.65 15.48; Si113 6.08 12.17 15.65; C114 5.86 13.98 15.95; H115 6.33 14.59 15.18; H116 4.80 14.23 16.00; H117 6.31 14.26 16.91; C118 7.87 11.72 15.35; H119 8.49 12.11 16.15; H120 8.01 10.64 15.32; H121 8.24 12.14 14.41; C122 5.46 11.17 17.10; H123 5.55 10.10 16.92; H124 6.08 11.40 17.97; H125 4.43 11.42 17.36; Cl126 2.28 12.76 15.81; C127 2.64 9.06 16.51; N128 3.15 9.72 15.28; H129 3.47 8.86 17.18; H130 1.94 9.74 16.98; H131 2.15 8.13 16.24; H132 2.36 9.92 14.65; H133 3.86 9.15 14.79"}, "run_times": ["search for the step's paths with the learned potential PET-MAD and D3(BJ) (133 atoms): 5,222 s on 16 vCPUs (Intel Xeon).", "first guesses at the step's saddles with the learned potential PET-MAD and D3(BJ) (133 atoms): 384 s on 16 vCPUs (Intel Xeon).", "searches for saddles and their ends with a learned potential, and not DFT, 3 runs (133 atoms): 60 to 320 s each on one shared H100.", "turning groups about their bonds, with no energies: 2 s on 4 vCPUs (AMD EPYC).", "relaxations with a learned potential, and not DFT, 2 runs (124 to 133 atoms): 16 to 42 s each on one shared H100.", "checks of the proposed structures with the learned potential PET-MAD and D3(BJ), 2 runs (133 atoms): 56 to 342 s each on 8 vCPUs (Intel Xeon).", "r²SCAN+rVV10 relaxation in our DFT code, with the learned potential PET-MAD choosing the steps, 11 runs (112 to 133 atoms): 40 to 126 s each on 16 vCPUs (AMD EPYC).", "r²SCAN+rVV10 single point in our DFT code, with a search for lower electronic states, 14 runs (112 to 133 atoms): 43 to 117 s each on 16 vCPUs (AMD EPYC, Intel Xeon).", "r²SCAN+rVV10 relaxation of a molecule in our DFT code, with the learned potential PET-MAD choosing the steps, 3 runs (7 to 14 atoms): 17 to 68 s each on 8 vCPUs (AMD EPYC, Intel Xeon).", "r²SCAN+rVV10 single point of a molecule in our DFT code, with a search for lower electronic states, 3 runs (7 to 14 atoms): 23 to 36 s each on 8 vCPUs (AMD EPYC).", "r²SCAN+rVV10 search for saddles and their ends in our DFT code, with the learned potential PET-MAD choosing the steps (133 atoms): 2,297 s on 16 vCPUs (AMD EPYC).", "search for the lowest product with the learned potential PET-MAD and D3(BJ) (133 atoms): 687 s on 16 vCPUs (AMD EPYC).", "rev-vdW-DF2 single point in our DFT code, with a search for lower electronic states, 2 runs (112 to 124 atoms): 34 to 66 s each on 16 vCPUs (AMD EPYC).", "RPBE single point in our DFT code, with a search for lower electronic states, 2 runs (112 to 124 atoms): 29 to 41 s each on 16 vCPUs (AMD EPYC).", "HSE06-D3(BJ) single point in our DFT code, with a search for lower electronic states, 2 runs (112 to 124 atoms): 13 to 18 s each on one H200.", "ωB97M-V single point in our DFT code, with a search for lower electronic states, 2 runs (112 to 124 atoms): 29 to 31 s each on one H200.", "rev-vdW-DF2 single point of a molecule in our DFT code, with a search for lower electronic states, 3 runs (7 to 14 atoms): 24 to 29 s each on 8 vCPUs (AMD EPYC, Intel Xeon).", "RPBE single point of a molecule in our DFT code, with a search for lower electronic states, 3 runs (7 to 14 atoms): 12 to 17 s each on 8 vCPUs (AMD EPYC, Intel Xeon).", "HSE06-D3(BJ) single point of a molecule in our DFT code, with a search for lower electronic states, 3 runs (7 to 14 atoms): 26 to 37 s each on 8 vCPUs (AMD EPYC).", "ωB97M-V single point of a molecule in our DFT code, with a search for lower electronic states, 3 runs (7 to 14 atoms): 71 to 104 s each on 8 vCPUs (AMD EPYC, Intel Xeon).", "rev-vdW-DF2 single points on 4 structures in our DFT code, with a search for lower electronic states (133 atoms): 268 s on 16 vCPUs (AMD EPYC).", "RPBE single points on 4 structures in our DFT code, with a search for lower electronic states (133 atoms): 149 s on 16 vCPUs (AMD EPYC).", "HSE06-D3(BJ) single points on 4 structures in our DFT code, with a search for lower electronic states (133 atoms): 65 s on one H200.", "ωB97M-V single points on 4 structures in our DFT code, with a search for lower electronic states (133 atoms): 119 s on one H200.", "r²SCAN+rVV10 force constants by finite differences in our DFT code, 5 runs (112 to 133 atoms): 117 to 1,047 s each on 16 vCPUs (AMD EPYC, Intel Xeon).", "r²SCAN+rVV10 force constants by finite differences in our DFT code, 3 runs (7 to 14 atoms): 92 to 209 s each on 8 vCPUs (AMD EPYC, Intel Xeon).", "single points of a molecule or a capped cluster in HSE06-D3(BJ), ωB97M-V, r²SCAN+rVV10, in a triple-zeta basis, in our DFT code, 8 runs (6 to 27 atoms): 5 to 32 s each on 8 vCPUs (AMD EPYC).", "CCSD(T) of a molecule or a capped cluster in a triple-zeta basis, with MP2 in a quadruple-zeta one, in our DFT code, 4 runs (6 to 14 atoms): 7 to 58 s each on 8 vCPUs (AMD EPYC).", "CCSD(T) of a molecule or a capped cluster in a triple-zeta basis, with MP2 in a quadruple-zeta one, in our DFT code, 4 runs (18 to 27 atoms): 55 to 339 s each on 16 vCPUs (AMD EPYC)."]}